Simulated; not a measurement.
{"material": "amorphous W₇₄Ni₂₆", "nominal_atomic_percent": {"Ni": 26.0, "W": 74.0}, "how_its_cells_were_made": "The learned potential PET-MAD-S 1.6 cooled 6 melts of about 100 atoms (starting temperature 2700 to 3100 K) at 22 to 65 K/ps, with its pressure corrected to DFT's, to 45% of their starting temperature, and then to 300 K in a few ps. VASP, in r²SCAN at one k-point, without spin, then relaxed each glass's atoms and volume at 0 K. So fast a quench leaves more disorder than a real glass has, and the composition may really crystallise or unmix.", "cell": "Number 3 of 6. One cell's values scatter about the glass's.", "atoms_in_the_cell": {"Ni": 26, "W": 74}, "structure": {"method": "A learned potential's quench, relaxed in r²SCAN by VASP.", "cubic_cell_side_angstrom": 11.411, "positions_angstrom": {"Ni": [[5.19, 1.27, 6.14], [2.43, 9.77, 6.48], [0.92, 10.11, 4.32], [3.12, 2.3, 6.56], [0.27, 5.59, 6.4], [9.29, 10.84, 0.25], [4.82, 10.34, 5.37], [2.29, 7.13, 6.81], [1.39, 0.64, 7.04], [0.13, 0.39, 9.11], [6.6, 5.65, 9.97], [2.59, 8.24, 4.63], [8.97, 1.85, 4.71], [4.81, 10.43, 10.21], [9.66, 4.18, 7.1], [3.05, 6.54, 0.01], [3.58, 8.68, 8.47], [8.22, 8.3, 4.33], [8.87, 4.45, 9.55], [0.05, 7.61, 8.04], [7.92, 4.08, 5.25], [5.43, 4.06, 0.38], [2.44, 6.67, 9.14], [6.49, 2.24, 4.26], [7.48, 7.54, 0.02], [6.93, 9.05, 5.99]], "W": [[7.96, 9.47, 2.03], [1.47, 9.61, 8.9], [5.48, 9.15, 1.02], [1.15, 8.86, 2.1], [7.57, 2.31, 6.98], [7.2, 7.71, 8.37], [6.03, 2.27, 1.74], [5.27, 3.88, 5.71], [0.94, 6.27, 1.43], [10.75, 3.69, 4.79], [9.56, 6.06, 4.98], [9.89, 8.02, 0.71], [9.32, 6.8, 9.64], [0.28, 1.63, 0.09], [1.11, 6.07, 4.01], [1.57, 4.49, 10.82], [8.77, 2.27, 0.27], [5.64, 9.82, 7.86], [1.64, 0.52, 2.27], [2.85, 0.35, 5.03], [5.63, 8.23, 3.68], [7.21, 0.09, 5.5], [5.87, 11.19, 3.16], [10.1, 1.26, 6.89], [7.77, 6.68, 2.6], [4.04, 4.7, 10.02], [5.49, 6.4, 1.01], [5.87, 4.89, 3.33], [3.37, 4.8, 2.07], [9.99, 9.4, 9.37], [0.59, 7.5, 10.57], [0.65, 3.03, 7.01], [10.39, 2.15, 2.38], [7.4, 9.67, 10.2], [6.97, 2.96, 9.97], [3.68, 0.18, 8.02], [10.4, 8.06, 3.31], [10.63, 10.67, 2.33], [6.74, 6.47, 5.54], [10.6, 2.81, 9.27], [2.66, 4.68, 7.46], [7.35, 4.99, 7.62], [2.17, 3.84, 4.81], [3.47, 10.01, 3.05], [1.13, 3.48, 2.35], [10.5, 4.38, 0.2], [4.24, 0.18, 1.13], [0.22, 1.16, 4.54], [10.16, 5.3, 2.53], [11.19, 10.2, 6.89], [2.92, 9.09, 0.12], [7.91, 4.94, 0.56], [0.06, 5.26, 8.83], [9.62, 10.44, 4.78], [6.43, 0.61, 8.75], [0.29, 10.22, 11.28], [8.48, 10.49, 7.48], [8.98, 0.72, 9.54], [0.33, 8.06, 5.6], [4.69, 1.71, 10.35], [8.18, 3.59, 2.84], [8.23, 0.65, 2.66], [4.84, 6.04, 7.85], [3.45, 7.34, 2.44], [3.92, 2.16, 3.54], [6.81, 0.29, 0.23], [9.24, 7.92, 6.77], [2.97, 2.54, 0.65], [4.6, 8.06, 6.21], [3.82, 5.97, 4.87], [5.04, 7.68, 10.1], [2.42, 0.22, 10.53], [4.96, 3.0, 8.07], [2.19, 2.45, 9.11]]}}, "density": {"method": "The volume that VASP's r²SCAN gave after the learned potential's quench.", "known_error": "Against 31 measured amorphous metals it was 3% high on average, and its root-mean-square error in a change was 9%.", "g_per_cm3": 16.9}, "resistivity": {"method": "Calculated by the Kubo–Greenwood formula, in r²SCAN without spin, by our plane-wave PAW DFT code, at 500 eV on a shifted 3×3×3 mesh. The formula's delta function is broadened to a half-width of 0.1 eV at 1/e of its height. The conductivity is averaged over the axes. The structure is VASP's relaxed one, with no thermal motion, so the temperature enters only by the Fermi function. Spin–orbit coupling, localisation beyond the cell, and a real sample's impurities, voids and surfaces are left out.", "known_error": "It narrowly missed our bar on 93 measured amorphous metals with under 40% of Mn, Fe and Co. It was about 10% low on average, and the root-mean-square error of the logarithm was 26% (32% among films), against 53% for one constant. By a split made afterwards, the 71 that are based on transition metals give 21% against 28%, with 83% of clearly different pairs in the right order, where our bar is 85%. All ten that measure over 300 µΩ cm came out at 0.4 to 0.7 of that. Only one of the 93 held nitrogen, and none was a boride or phosphide of an early transition metal.", "at_300_k_microohm_cm": 136.0, "at_other_broadenings_microohm_cm": {"0.05 eV": 137.0, "0.2 eV": 137.0, "0.4 eV": 133.0}, "notes_on_the_results": {"cautions": ["Among the checked alloys that were calculated at 100 to 200 µΩ cm, one constant did as well as this method (22%), so a small difference from another such alloy may not be real."]}}, "density_of_states": {"method": "Our sums over the same levels, in r²SCAN without spin, by our plane-wave PAW DFT code, each broadened by exp(−x²/s²) with s = 0.15 eV, and counting both spins.", "known_error": "It wasn't checked against measurements. A measured Sommerfeld coefficient is larger than the bare one, by the electrons' coupling to vibrations and spins.", "at_the_fermi_level_per_ev_and_atom": 0.76}, "run_times": ["r²SCAN ground state and Kubo–Greenwood sums in our DFT code (100 atoms): 289 s on 16 vCPUs (AMD EPYC)."]}